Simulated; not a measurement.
{"formula": "Zr2OsSi2", "space_group": "P4/mbm", "property": "plasma frequency and Fermi velocity", "method": {"name": "r²SCAN", "program": "The DFT code and BoltzTraP2 26.3.1", "known_error": "In our tests on 28 metals, its plasma frequencies missed the measured ones by 13% in the median and were mostly too high, most of all in the magnets Fe and FeSn, at 1.7 and 2.6 times the measured."}, "notes": ["BoltzTraP2 interpolated the bands from 792 irreducible k-points. The sums over the Fermi surface are at 300 K, without spin–orbit coupling. The plasma frequency is Drude's, unscreened. All electrons are taken to have one mean free path λ, which isn't calculated. Correlations that make electrons heavier are left out."], "values": {"plasma_frequency_eV": 1.94, "rms_fermi_velocity_1e5_m_per_s": 2.69, "resistivity_times_mean_free_path_1e-16_ohm_m2": 42.1, "lowest_plasma_frequency_eV": 1.8, "highest_plasma_frequency_eV": 2.18, "resistivity_times_mean_free_path_along_best_axis_1e-16_ohm_m2": 32.0, "resistivity_times_mean_free_path_along_worst_axis_1e-16_ohm_m2": 50.0}, "structure": {"cell": {"a": 6.315, "c": 4.176}, "sites": [["Zr", "4g", 0.1741, 0.6741, 0], ["Os", "2b", 0, 0, 0.5], ["Si", "4h", 0.3645, 0.8645, 0.5]], "relaxed_in": "r²SCAN", "starting_structure": "a calculated one from the Open Quantum Materials Database"}, "ground_state": {"method": "r²SCAN", "program": "dft", "energy_above_hull_meV_per_atom": 12, "magnetic_order": "none"}, "notes_on_the_results": {"notes": ["The plasma frequency is 1.80 eV in the ab plane and 2.18 along c, with a root mean square of 1.94. On their own k-mesh, these sums have 0.33 states per eV and atom at the Fermi level.", "The resistivity times λ is 50.0 × 10⁻¹⁶ Ω m² in the ab plane and 32.0 along c, with a harmonic mean of 42.1."]}, "run_times": {"this_property": ["r²SCAN single point with band energies (10 atoms, 300 k-points, bands at 58 k-points): 22 s on 4 vCPUs (Intel Xeon).", "r²SCAN single point with band energies, 6 runs (10 atoms, 300 k-points): from 9 s (bands at 320 k-points) to 18 s (bands at 792 k-points) on 16 vCPUs (Intel Xeon), summing to 78 s.", "BoltzTraP2, band interpolation and Boltzmann transport, 4 runs (10 atoms, 6 bands): from 3 s (58 irreducible k-points) to 8 s (792 irreducible k-points) on 4 vCPUs (AMD EPYC), summing to 18 s.", "Together these used 23 vCPU-minutes."]}}